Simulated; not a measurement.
{"formula": "ZrOS", "space_group": "P2_13", "property": "point defect", "of": {"defect": "Cl on O's site"}, "method": {"name": "r²SCAN supercell at one k-point, searched from several starting structures in PBEsol, corrected for its size, and set against HSE06's band edges", "program": "VASP 6.6.1, with our DFT code for the band edges and the permittivity, and pydefect 0.10.1 for the correction", "known_error": "Twenty donors' levels were 0.15 eV from measured ones on average, but the seven deeper than 0.1 eV were 0.4 off and the worst 1.4; formation energies were 0.5 eV off for Schottky and Frenkel pairs, nearly all in halides, and a like calculation of neutral oxygen vacancies was 0.8 eV off."}, "notes": ["The remaining notes are on the crystal's structure and ground state.", "The gap in r²SCAN is typically 20 to 30% too narrow, by our tests."], "caution": "Some of these results are doubtful; see the notes after them.", "structure": {"cell": {"a": 5.723}, "sites": [["Zr", "4a", 0.3213, 0.3213, 0.3213], ["O", "4a", 0.905, 0.905, 0.905], ["S", "4a", 0.5821, 0.5821, 0.5821]], "relaxed_in": "r²SCAN", "starting_structure": "a measured one from the Crystallography Open Database"}, "values": {"host_band_gap_eV": 3.54, "stable_charges": [1, 0], "transition_levels": [{"charges": "+1/0", "above_valence_band_eV": 3.29, "below_conduction_band_eV": 0.25, "kind": "probably a shallow donor"}], "formation_energy_with_fermi_level_at_valence_band_top_eV": {"+1": -0.31, "0": 2.98}, "formation_energy_with_fermi_level_in_mid_gap_eV": 1.46, "growth_for_these_energies": {"favours_the_defect": "most", "chemical_potentials_from_elements_at_0_K_eV": {"Cl": -2.13, "O": -4.62}, "in_equilibrium_with": ["solid ZrO₂ from the Materials Project", "solid ZrCl₄ from the Materials Project", "solid Zr₂S₃ (structure by analogy)"]}, "unpaired_electrons": {"+1": 0, "0": 1}}, "ground_state": {"method": "r²SCAN", "program": "our DFT code", "energy_above_hull_meV_per_atom": 0, "magnetic_order": "none"}, "notes_on_the_results": {"notes": ["Charges from +1 to −3 were calculated, in a supercell of 48 atoms whose images lie 9.9 Å apart. There, at one mean-value k-point, away from Γ, VASP relaxed 16 defect structures with PBEsol, and then, with r²SCAN, the best at each charge that the defect held. A relaxation stops, often at its first step in the second functional, once it is predicted to gain under 4 meV more in the first or 8 meV in the second, and that gain is counted. One that runs out of steps may have up to 50 meV left. The size correction (after Kumagai and Oba) uses a static permittivity of 16.9.", "Aligned by the mean electrostatic potential, HSE06's valence-band top lies 0.42 eV below r²SCAN's, and its conduction-band bottom 0.27 eV above r²SCAN's, whose gap is 2.85 eV with the supercell's settings. Unless it is said below, a deep level stays put while those edges move, so its depth changes by that edge's shift.", "At a charge of 0 the electron has a wide orbital made of the band's own states, so that electron's energy is counted from the conduction-band bottom, and moves with it from r²SCAN to HSE06.", "At a charge of +1, it has 3 Zr at 2.46 Å and 3 S at 2.97 Å, where O had 3 Zr at 2.09 Å and 3 S at 2.97 Å. At a charge of 0, with one unpaired electron and 42% of the atoms' spin on three Zr, it has 3 Zr at 2.45 Å and 3 S at 2.97 Å, where O had 3 Zr at 2.09 Å and 3 S at 2.97 Å.", "The following capture's numbers are only for information, and aren't settled, since a carrier has a wide orbital, which so small a cell confines. At a charge of 0 the defect can capture a hole from the valence-band top, which frees 3.29 eV. The atoms then move, by 0.8 amu^½ Å in mass-weighted distance, and give 0.18 eV to phonons, so the emission peaks at 3.11 eV. Of that relaxation, 0.14 eV is the correction for the cell's size, mostly for the ions' polarisation beyond it. The motion and its forces are only those within the cell. They relax too little within the cell for the phonons' energy to be told from noise, but by a classical estimate the band is 0.23 eV wide at half its height at 300 K. As it came, that energy is 49 meV, for a Huang–Rhys factor of 3.7, which is only for information. The two states' parabolas cross 13.2 eV up, which is the classical barrier to capture without light. Any error in HSE06's gap passes into these energies.", "At a charge of −1 the extra electrons spread widely from each of the search's usual starting structures that settled in PBEsol, whose conduction band lies too low. So three distorted starting structures were relaxed again at a k-point where that band lies 0.38 eV higher. The lowest structure that kept those electrons localised gave no such state back at the usual k-point, with its atoms held. A DX centre isn't ruled out.", "These further numbers aren't settled. A state at a charge of −1 isn't counted, since a carrier is too loosely held for this method to be trusted on its energy. If it is counted, then by r²SCAN's own states, at +1, 0 and −1, (0/−1) lies 0.01 eV below the conduction-band bottom. A carrier in a wide orbital is counted from its band edge there, and moves with it from r²SCAN to HSE06. The energy of so spread an electron depends on the cell. At its one k-point, the perfect crystal's lowest empty level lies 0.12 eV above the conduction-band bottom.", "Cl₂ and O₂ are taken as no richer than at 1000 K and 1 bar, and all else is at 0 K. With the Fermi level less than 0.31 eV above the valence-band top its energy is below zero, so it would form until it had pushed the Fermi level back.", "The level (+1/0) is probably shallow, since nearly all of its depth is the correction for the cell's size. Only the nearest neighbours are listed, so longer bonds may be left out. HSE06 often makes so wide a gap too narrow, by a few tenths of an eV or, in the widest, by over 2 eV, so levels may lie further from one edge or both than is given, and one just inside the true gap may be missed. The edges' error also passes into the formation energies of charged states, and of those with a shallow or localised carrier.", "The remaining notes are on the crystal's structure and ground state.", "An estimate puts this formula's other structure higher. It rests on a stored DFT result in our DFT code's r²SCAN+rVV10, shifted by a fit to the scale of our DFT code's r²SCAN. Only the shift depends on a structure that a learned potential relaxed."]}, "run_times": {"this_property": ["Our DFT code, r²SCAN single point (12 atoms, 54 k-points): 7 s on 4 vCPUs (AMD EPYC).", "Our DFT code, HSE06 single point with band energies (12 atoms, 54 k-points, bands at 3 k-points): 35 s on 16 vCPUs (AMD EPYC).", "Our DFT code, r²SCAN single point with band energies (12 atoms, 5×5×5 k-mesh, bands at 4 k-points): 8 s on 4 vCPUs (AMD EPYC).", "Our DFT code, r²SCAN DFPT Γ-point phonons, permittivity and Born charges with their ground state (12 atoms, 54 k-points, further k-points of its own for the field's response): 15 s on 16 vCPUs (AMD EPYC).", "pydefect, finite-size charge corrections, 23 runs: 2 to 3 s each on 4 vCPUs (Intel Xeon), summing to 49 s.", "Its runs, timed or not, include those on the perfect crystal, and any on an element, but not those behind its hull of competing phases."]}}